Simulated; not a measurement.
{"formula": "Ca2Ag3RuO6", "space_group": "C2/m", "property": "band gap", "method": {"name": "HSE06, without phonons or spin–orbit coupling", "program": "dft", "known_error": "In our one test on a magnet of a 4d or 5d metal HSE06's gap was about 2 eV wider than the measured one, and in 44 magnetic insulators of 3d metals it missed by 0.7 eV on average."}, "notes": ["Whether the gap is direct is judged in the zone of the magnetic cell, which is twice as large as the crystal's primitive cell and folds its bands.", "The remaining notes are on the crystal's structure and ground state.", "r²SCAN can choose the wrong magnetic order, or give one to a crystal that really has none."], "caution": "The crystal's structure or ground state is in some doubt; see the notes after the results.", "values": {"band_gap_eV": 1.94, "gap_type": "direct", "least_direct_gap_eV": 1.94}, "structure": {"cell": {"a": 5.742, "b": 9.997, "c": 6.536, "beta": 107.53}, "sites": [["Ag", "2a", 0, 0, 0], ["Ag", "4g", 0, 0.3535, 0], ["Ca", "4h", 0, 0.1668, 0.5], ["Ru", "2d", 0, 0.5, 0.5], ["O", "4i", 0.1537, 0, 0.3288], ["O", "8j", 0.0845, 0.3562, 0.3295]], "relaxed_in": "r²SCAN", "starting_structure": "a calculated one from the Alexandria database"}, "ground_state": {"method": "r²SCAN", "program": "dft", "energy_above_hull_meV_per_atom": 0, "band_gap_eV": 0.86, "magnetic_order": "antiferromagnetic"}, "notes_on_the_results": {"notes": ["The remaining notes are on the crystal's structure and ground state.", "The ground state leaves out spin–orbit coupling, which is strong on Ru, and can change or remove the moments, and with them the order and any gap."]}, "run_times": {"this_property": ["HSE06 single point with band energies (24 atoms, 30 k-points, bands at 4 k-points, spin-polarised): 1.8 min on 16 vCPUs (AMD EPYC)."]}}